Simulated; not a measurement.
{"formula": "Ba2Ca2Bi2Se", "space_group": "I4/mmm", "property": "dielectric response", "method": {"name": "r²SCAN perturbation theory for the field, and r²SCAN+rVV10 finite displacements for the vibrations, at 0 K", "program": "dft", "known_error": "In our tests against measurements, in r²SCAN, electronic permittivities of main-group and closed-shell compounds were typically 4% too high (65 crystals), and static ones from 20 to 40 were 16% off (20, mostly measured at room temperature)."}, "notes": ["In our tests on crystals that have gaps under 1.5 eV and no Pb or Bi, the electronic permittivity was up to 40% off.", "The indices and the reflectance, at normal incidence, hold well below the gap and above the vibrations, and the polarisability is by Clausius and Mossotti's relation. A single permittivity is a mean over directions, and the single index and the reflectance follow from the mean electronic permittivity. The principal indices are listed lowest first, and the birefringence is their spread.", "Tensors have x along a and y in the plane of a and b, and a Born tensor is that of the atom at its site's listed position, with a row for each direction of the field.", "The listed frequencies are harmonic, at Γ and transverse, with each degenerate set given once. Stability away from Γ wasn't calculated.", "The remaining notes are on the crystal's structure and ground state.", "The ground state's two gaps alone don't show whether spin–orbit coupling has inverted the bands.", "Without spin–orbit coupling, the gap in r²SCAN+rVV10 of a compound of Pb, Bi or Po can be far wider than the real one, as it is in PbTe and Bi₂Te₃.", "With spin–orbit coupling a gap in r²SCAN+rVV10 is usually too narrow, unless the bands are inverted, so it needn't be nearer the real one than the gap without."], "caution": "Some of these results are doubtful; see the notes after them.", "values": {"static_permittivity": 32.5, "electronic_permittivity": 9.77, "ionic_permittivity": 22.7, "refractive_index": 3.13, "principal_refractive_indices": [2.988, 3.192, 3.192], "birefringence": 0.205, "reflectance_below_the_gap": 0.265, "electronic_polarisability_Å3_per_formula_unit": 47.0, "static_permittivity_tensor": [[39.7, 0, 0], [0, 39.7, 0], [0, 0, 18.1]], "electronic_permittivity_tensor": [[10.2, 0, 0], [0, 10.2, 0], [0, 0, 8.93]], "born_charges_e": [{"site": "Ba", "mean": 2.62, "tensor": [[2.65, 0, 0], [0, 2.65, 0], [0, 0, 2.57]]}, {"site": "Ca", "mean": 2.35, "tensor": [[2.95, 0, 0], [0, 2.16, 0], [0, 0, 1.95]]}, {"site": "Bi", "mean": -3.45, "tensor": [[-3.58, 0, 0], [0, -3.58, 0], [0, 0, -3.18]]}, {"site": "Se", "mean": -3.06, "tensor": [[-3.25, 0, 0], [0, -3.25, 0], [0, 0, -2.69]]}], "infrared_active_frequencies_cm-1": [38, 71, 80, 98, 121, 143, 336], "permittivity_that_each_adds": [12.3, 5.52, 1.87, 1.59, 1.2, 0.0, 0.22], "other_optical_frequencies_cm-1": [44, 57, 74, 77, 101], "highest_polar_longitudinal_frequency_cm-1": 342}, "structure": {"cell": {"a": 5.377, "c": 18.264}, "sites": [["Ba", "4e", 0, 0, 0.1759], ["Ca", "4c", 0, 0.5, 0], ["Bi", "4e", 0, 0, 0.3734], ["Se", "2a", 0, 0, 0]], "relaxed_in": "r²SCAN+rVV10", "starting_structure": "a calculated one from the Alexandria database"}, "ground_state": {"method": "r²SCAN+rVV10", "program": "dft", "energy_above_hull_meV_per_atom": 34, "magnetic_order": "none"}, "notes_on_the_results": {"notes": ["The least direct gap is only 0.80 eV in r²SCAN+rVV10, whose gaps are usually too narrow, and spin–orbit coupling is left out, so the electronic permittivity and the figures that follow from it may be far off.", "Of the 22.7 that the ions add to the mean permittivity, 12.3 comes from the vibration at 38 cm⁻¹ (kinetic energy 67% Ba and 28% Bi), 5.52 from that at 71 cm⁻¹ (67% Ca, 20% Bi and 12% Se) and 1.87 from that at 80 cm⁻¹ (51% Bi and 34% Ba). The polar vibrations' mean frequency, weighted by what each adds and taken over inverse squares, is 48 cm⁻¹.", "The lowest optical vibration's kinetic energy is 67% Ba and 28% Bi, and the highest one's 72% Ca and 28% Se.", "Spin–orbit coupling more than halves the gap in r²SCAN+rVV10, so these values, which leave it out, may be far off.", "The structure's symmetry forbids piezoelectricity."]}, "run_times": {"this_property": ["r²SCAN+rVV10 finite-difference Γ-point phonons with their ground state, 2 runs (7 atoms): 33 s (147 k-points) and 81 s (576 k-points) on 16 vCPUs (AMD EPYC).", "r²SCAN DFPT permittivity and Born charges with their ground state (7 atoms, 147 k-points, 588-point k-mesh for the density and further k-points of its own for the field's response): 53 s on 16 vCPUs (Intel Xeon).", "Together these used 45 vCPU-minutes."]}}